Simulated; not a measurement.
{"property": "adsorption energy", "adsorbate": "HfCl4", "adsorbate_name": "hafnium tetrachloride", "adsorbate_formula": "Cl4Hf", "surface": "bare MgO(100)", "series": ["Adsorption of compounds of Hf on bare MgO(100), changing the ligands", "Adsorption of the compounds MCl4 on bare MgO(100), changing the central atom M", "Adsorption of HfCl4 on bare oxides, changing the oxide"], "definition": "The energy of the slab with one adsorbate, less those of the relaxed clean slab and the free adsorbate, so that a negative one means binding. It has no zero-point, thermal or spin–orbit term.", "method": "Plane-wave PAW DFT, with a dipole correction and Gaussian smearing of 0.01 eV, extrapolated to none. r²SCAN+rVV10 relaxed the slabs at a cutoff of 570 eV with the Γ point. rev-vdW-DF2, RPBE-D3, HSE06-D3 and ωB97M-V are self-consistent single points on those structures, at 510 eV (570 for ωB97M-V). D3 is the dftd3 library's, with zero damping for RPBE and Becke–Johnson damping for HSE06. The free adsorbate is in a box, at Γ. The DFT code's cutoffs are the middle of a smooth edge, and its single points have its search for lower electronic states. The slab's runs have no spin, and that with the adsorbate was tested for a magnetic state.", "slab": "The slab was cut from the bulk crystal, with 3 planes, of which the lowest is held. Its back is bare and relaxed. Its cell has 48 Mg and 48 O, and one adsorbate on one side, which is 0.71 per nm².", "search": "The learned potential PET-MAD with D3 and another learned potential proposed poses from 208 starts and 48 further moves. DFT took a few steps in 6 trials, and went on to relax 2. The search was for the whole molecule, and didn't look for its reactions, whose products may lie much lower. Starts were put in contact, so a barrier may lie between the gas and a structure here.", "known_errors": "Against 25 measured energies of small molecules on bare MgO, TiO₂ and ZnO, r²SCAN+rVV10 passed our check. It missed them by 0.12 eV on average (20% of their mean), always binding too strongly, and changes between like cases by 0.08 eV (23%). The other methods' errors in the energies were 9% in rev-vdW-DF2, 17% in RPBE-D3, 24% in HSE06-D3 and 19% in ωB97M-V. None of those adsorbates had Cl or Hf, so this case counts as unchecked. In 76 adsorptions of molecules on silicon and, less often, its oxide and nitride, mostly weak ones, the mean differences from our values corrected to CCSD(T) were 8% (0.05 eV) for r²SCAN+rVV10, 10% for rev-vdW-DF2, 12% for ωB97M-V, 15% for RPBE-D3 and 17% for HSE06-D3. In 70 random cases, two searches that were at least as thorough as this one differed by over 0.05 eV in five (by up to 1.2 eV, or about 50%), and in a sixth only one of them found a minimum with the molecule whole. So a lower structure is missed in a few per cent or more. In 25 cases, 1.3 to 2 times the area moved the energy by 0.02 eV on average (1%), and 0.19 at most. In 27 cases on nine crystalline faces, a slab half as thick again moved it by 0.01 eV on average (1%) and 0.08 at most, but on rutile TiO₂(110) the thickness moved it by up to 0.3 eV (12%).", "adsorption_energy_eV": {"r²SCAN+rVV10": -2.46, "rev-vdW-DF2": -2.03, "RPBE-D3": -2.16, "HSE06-D3": -2.95, "ωB97M-V": -2.57}, "agreement": "The 5 functionals agree on the sign. They span 0.92 eV, or 37% of r²SCAN+rVV10's value.", "in_r²SCAN+rVV10": {"geometry": {"about": "A bond here is a distance within 0.4 Å of the sum of two covalent radii, or 0.3 Å with H.", "binding": "Its Hf is bonded to 1 O of the surface; 4 of its Cl are each bonded to 1 Mg of the surface. Within the slab 1 Mg–O bond opened.", "bonds_to_the_surface": {"adsorbate Hf (which had bonds to 4 Cl) to surface O (which had bonds to 5 Mg)": {"ang": [1.92], "bond_index_ICOBI": [1.18]}, "adsorbate Cl (which had bonds to 1 Hf) to surface Mg (which had bonds to 5 O)": {"ang": [2.73, 2.73, 2.74, 2.74], "bond_index_ICOBI": [0.08, 0.08, 0.08, 0.08]}}, "height_of_its_lowest_Hf_over_the_outermost_Mg_and_O_ang": 2.43, "its_most_changed_bonds_free_and_adsorbed_ang": {"Hf–Cl": [[2.3, 2.422], [2.3, 2.421], [2.3, 2.421], [2.3, 2.421]]}, "largest_move_in_the_slab_but_for_H_ang": {"O": 0.51}, "shortest_distance_to_its_periodic_images_ang": 8.48}, "parts_of_the_energy_eV": {"straining_the_slab": 1.44, "straining_the_adsorbate": 2.54, "joining_the_two_in_those_shapes": -6.44}, "rVV10's_term_within_the_whole_eV": -0.48, "bader_charges_e": {"net_on_the_adsorbate's_atoms": -0.4, "at_its_closest_bonds_before_and_after": {"adsorbate Hf (which had bonds to 4 Cl)": [2.39, 2.47], "surface O (which had bonds to 5 Mg)": [-1.74, -1.48], "adsorbate Cl (which had bonds to 1 Hf)": [-0.6, -0.72], "surface Mg (which had bonds to 5 O)": [1.74, 1.75]}}, "dipole_of_the_free_adsorbate_debye": 0.01, "shift_of_the_vacuum_level_on_adsorption_eV": 0.95, "vibrations": {"about": "Harmonic and unscaled. The slab is fixed but for atoms bonded to the adsorbate (unless 6.5 or more times as heavy as their partner), so some modes are partly the slab's. The zero-point change is with all of it fixed. The adsorbed list has only modes with over 12% of their kinetic energy on the adsorbate, so it may lack the Hf–O and Mg–Cl stretching against the surface, in which mostly the slab's lighter atom moves. Modes against the surface are rough, and those under 100 cm⁻¹ aren't listed.", "free_per_cm": [398, 396, 396, 383, 103, 103, 103, 103, 103], "adsorbed_per_cm": [349, 349, 330, 328, 328, 304, 303, 303, 295, 264, 264, 258, 164, 150, 130, 129, 102, 101], "change_of_zero_point_energy_on_adsorption_eV": 0.03}, "structure": {"about": "In Å, from the slab's nearest atom, with z along the outward normal.", "cell_ang": [[11.866, 0.0, 0.0], [0.0, 11.866, 0.0], [0.0, 0.0, 25.0]], "adsorbate": ["Hf 0.00 0.00 1.92", "Cl -1.69 1.69 2.27", "Cl 1.69 1.69 2.27", "Cl -1.70 -1.70 2.26", "Cl 1.69 -1.69 2.27"], "nearest_atoms_of_the_slab": ["O 0.00 0.00 0.00", "Mg -1.59 -1.59 -0.46", "Mg 1.59 1.59 -0.46", "Mg -1.59 1.59 -0.46", "Mg 1.59 -1.59 -0.47", "O -3.00 -3.00 -0.55", "O 3.00 3.00 -0.55", "O -3.00 3.00 -0.55", "O 3.00 -3.00 -0.55", "O 0.00 -2.96 -0.53", "O -2.96 0.00 -0.53", "O 0.00 2.96 -0.54", "O 2.96 0.00 -0.54", "Mg 0.00 0.00 -2.71"]}}, "orbital_levels_from_the_vacuum_eV": {"about": "A thin slab's edges differ from a thick crystal's, and may be those of either face. An empty level within 1.2 eV of the vacuum is left out.", "r²SCAN+rVV10": {"clean_slab_over_the_whole_zone": {"highest_filled": -5.45, "lowest_empty": -1.36}, "free_adsorbate": {"highest_filled": -8.66, "lowest_empty": -2.77}, "with_the_adsorbate_on_the_mesh": {"highest_filled": -6.37, "lowest_empty": -2.52, "shares_of_those_on_the_adsorbate": [0.0, 0.94]}}, "HSE06": {"clean_slab_over_the_whole_zone": {"highest_filled": -6.1, "lowest_empty": -1.22}, "free_adsorbate": {"highest_filled": -9.29, "lowest_empty": -2.47}, "with_the_adsorbate_on_the_mesh": {"highest_filled": -7.07, "lowest_empty": -2.15, "shares_of_those_on_the_adsorbate": [0.0, 0.94]}}}, "runs_below": "They are those on the slab with its adsorbate, and any that ran out of memory. The references' had like inputs, and are left out with their warnings. The first steps were stopped after six on purpose, which the DFT code can call a failure.", "run_times": ["relaxations with a learned potential, and not DFT (101 atoms): 23 s on one shared H100.", "search for poses with the learned potential PET-MAD-S 1.6.0 and D3 (101 atoms): 880 s on 16 vCPUs (AMD EPYC).", "r²SCAN+rVV10 first steps from several poses in the DFT code, 2 runs (101 atoms): 202 to 285 s each on 8 vCPUs (AMD EPYC).", "r²SCAN+rVV10 relaxation (101 atoms): 134 s on 8 vCPUs (AMD EPYC).", "r²SCAN+rVV10 forces at displaced structures, for vibrations, in the DFT code (101 atoms): 1,447 s on 8 vCPUs (AMD EPYC).", "r²SCAN+rVV10 single point (101 atoms): 305 s on 8 vCPUs (AMD EPYC).", "rev-vdW-DF2 and RPBE single points (101 atoms): 35 s on 8 vCPUs (AMD EPYC).", "HSE06 single point (101 atoms): 14 s on one H200.", "ωB97M-V single point (101 atoms): 25 s on one H200."]}